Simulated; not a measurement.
{"formula": "Li7Ni5O12", "space_group": "C2", "property": "effective masses", "method": {"name": "r²SCAN+U without spin–orbit coupling or phonons, as the bare bands' conductivity masses, averaged over each edge's carriers at 300 K", "program": "The DFT code and BoltzTraP2 26.3.1"}, "notes": ["A carrier's mass is the harmonic mean over directions.", "The distance to the next band is the least at one k-point, among the states within 0.1 eV of the edge.", "The masses are averaged over magnetic domains.", "The moments are held in their order, which a real crystal may have lost at 300 K. Another order, even of nearly the same energy, can halve or double a heavy mass.", "Values are capped at 50 mₑ. A heavier mass is only rough, and the interpolation's noise can make it far too light.", "These masses can depend strongly on the U, and with the same U two codes differed by a quarter in one of our tests. Real carriers in such a crystal may hop as small polarons, which are left out.", "The remaining notes are on the crystal's structure and ground state.", "In our tests on oxides of divalent Mn or Ni, the gap in r²SCAN with a U was mostly too narrow, by up to 1.8 eV.", "r²SCAN+U can choose the wrong magnetic order, or give one to a crystal that really has none."], "caution": "Some of these results are doubtful; see the notes after them.", "structure": {"cell": {"a": 4.886, "b": 8.528, "c": 9.516, "beta": 100}, "sites": [["Li", "2a", 0, 0, 0], ["Li", "4c", 0.2439, 0.0046, 0.7534], ["Li", "4c", 0.244, 0.8334, 0.2464], ["Li", "4c", 0.2451, 0.1633, 0.247], ["Ni", "2a", 0, 0.3335, 0], ["Ni", "2a", 0, 0.6667, 0], ["Ni", "2b", 0, 0.1636, 0.5], ["Ni", "2b", 0, 0.4995, 0.5], ["Ni", "2b", 0, 0.829, 0.5], ["O", "4c", 0.1034, 0.4998, 0.8892], ["O", "4c", 0.1128, 0.0068, 0.3841], ["O", "4c", 0.142, 0.3196, 0.3912], ["O", "4c", 0.1415, 0.1802, 0.8907], ["O", "4c", 0.1416, 0.8202, 0.8897], ["O", "4c", 0.1497, 0.6686, 0.3837]], "relaxed_in": "r²SCAN+U (U = 2.4 eV on Ni)", "starting_structure": "a calculated one from the Alexandria database"}, "values": {"electron_mass_mₑ": 13, "electron_masses_by_direction_mₑ": {"at 3° from c": 9.4, "along b": 13, "at 3° from the normal to the bc plane": 18}, "electron_density_of_states_mass_mₑ": 10, "effective_density_of_conduction_states_at_300_K_per_cm3": 8.4e+20, "distance_to_the_next_conduction_band_of_its_spin_eV": 0.21, "hole_mass_mₑ": 8.2, "hole_masses_by_direction_mₑ": {"along a": 3.4, "along b": 18, "normal to the ab plane": "over 50"}, "hole_density_of_states_mass_mₑ": 13, "effective_density_of_valence_states_at_300_K_per_cm3": 1.2e+21, "distance_to_the_next_valence_band_of_its_spin_eV": 0.2}, "ground_state": {"method": "r²SCAN+U", "program": "dft", "energy_above_hull_meV_per_atom": 7, "magnetic_order": "antiferromagnetic"}, "notes_on_the_results": {"notes": ["Holes: 3.38 mₑ along a, 17.6 along b and 89 normal to the ab plane, with a harmonic mean of 8.24. Their density-of-states mass, with all bands and valleys, is 13.3 mₑ. At the edge's own wavevector, the next band of its spin lies 0.32 eV lower. Among the states within 0.1 eV of the edge, that vertical distance falls to about 0.20 eV.", "HSE06 puts a band edge in another valley, so the masses may differ from these.", "The gap of these bands, 0.67 eV, is well under HSE06's, 1.96, but HSE06 can overstate the gaps of such compounds, so either may be the nearer.", "The magnetic cell is twice as large as the crystal's primitive cell. That folds the bands, so the next band can be the same one, brought from another wavevector."], "on_the_method": {"known_error": "We have no test on magnets or on bands as narrow as its electrons' and holes', whose masses depend strongly on the functional and the U, and whose real carriers often hop as small polarons."}}, "run_times": {"this_property": ["r²SCAN+U single point with band energies, 8 runs (48 atoms, 128 k-points, spin-polarised): from 1.9 min (bands at 1 k-point) to 7.5 min (bands at 160 k-points) on 16 vCPUs, summing to 40 min.", "BoltzTraP2, band interpolation and Boltzmann transport (48 atoms, 16 bands, 346 irreducible k-points): 5 s on 4 vCPUs (Intel Xeon).", "Together these used 11 vCPU-hours."]}}